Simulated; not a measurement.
{"formula": "Na4Pt3TiO8", "space_group": "C2/m", "property": "point defect", "of": {"defect": "interstitial H"}, "method": {"name": "r²SCAN supercell at one k-point, searched from several starting structures in PBEsol, corrected for its size, and set against HSE06's band edges", "program": "VASP 6.6.1, with our DFT code for the band edges and the permittivity, and pydefect 0.10.1 for the correction", "known_error": "Hydrogen's levels were 0.07 eV from measured ones on average in eight semiconductors; formation energies were 0.5 eV off for Schottky and Frenkel pairs, nearly all in halides, and a like calculation of neutral oxygen vacancies was 0.8 eV off."}, "notes": ["Charges from +1 to −1 were calculated, in a supercell of 80 atoms whose images lie 10.5 Å apart. There, at one mean-value k-point, away from Γ, VASP relaxed 14 defect structures with PBEsol, and then, with r²SCAN, the best at each charge that the defect held. A relaxation stops, often at its first step in the second functional, once it is predicted to gain under 4 meV more in the first or 8 meV in the second, and that gain is counted. One that runs out of steps may have up to 50 meV left. The size correction (after Kumagai and Oba) uses a static permittivity of 10 to 25 by axis.", "Only its likeliest places were calculated, so a lower one may have been missed. Only the nearest neighbours are listed, so longer bonds may be left out."], "caution": "Some of these results are doubtful; see the notes after them.", "values": {"host_band_gap_eV": 2.17, "stable_charges": [1, 0], "further_charges_may_be_stable": true, "transition_levels": [{"charges": "+1/0", "above_valence_band_eV": null, "below_conduction_band_eV": null}], "formation_energy_with_fermi_level_at_valence_band_top_eV": {"+1": -0.24, "0": null}, "formation_energy_with_fermi_level_in_mid_gap_eV": 0.84, "growth_for_these_energies": {"favours_the_defect": "most", "chemical_potentials_from_elements_at_0_K_eV": {"H": -1.0}, "in_equilibrium_with": ["the phases into which the crystal would decompose, in its place", "elemental Pt", "solid NaPt₃O₄ from the Materials Project", "solid Na₂PtO₃ from the Materials Project", "solid Na₂Pt(OH)₆ from the Materials Project"]}}, "structure": {"cell": {"a": 11.899, "b": 5.984, "c": 6.011, "beta": 114.91}, "sites": [["Na", "2a", 0, 0, 0], ["Na", "2b", 0, 0.5, 0], ["Na", "4f", 0.25, 0.25, 0.5], ["Pt", "2c", 0, 0, 0.5], ["Pt", "4e", 0.25, 0.25, 0], ["Ti", "2d", 0, 0.5, 0.5], ["O", "4i", 0.1839, 0, 0.7488], ["O", "4i", 0.3163, 0, 0.2503], ["O", "8j", 0.0395, 0.2603, 0.3245]], "relaxed_in": "r²SCAN", "starting_structure": "a calculated one from the Alexandria database"}, "ground_state": {"method": "r²SCAN", "program": "our DFT code", "energy_above_hull_meV_per_atom": 88, "magnetic_order": "none"}, "notes_on_the_results": {"notes": ["Aligned by the mean electrostatic potential, HSE06's valence-band top lies 0.77 eV below r²SCAN's, and its conduction-band bottom 0.41 eV above r²SCAN's, whose gap is 0.99 eV with the supercell's settings. These values leave out spin–orbit coupling, which narrows the ground state's gap by 0.02 eV. Unless it is said below, a deep level stays put while those edges move, so its depth changes by that edge's shift.", "The level (+1/0) isn't settled: at a charge of 0, not every starting structure settled in the search for a distortion that traps its electron. It isn't known whether the defect can turn negative.", "At a charge of +1, it has 1 O at 1.01 Å.", "These energies put the crystal 88 meV per atom above its competing phases of other formulas, so it is taken as level with them, which narrows the chemical potentials' range or fixes them. From H₂ gas at 1000 K and 1 bar, whatever else that would form, H⁺ costs −0.53 eV with the Fermi level at the valence-band top.", "These further numbers aren't settled. A state at a charge of 0 isn't counted, since a carrier might trap itself more deeply. If it is counted, then by r²SCAN's own states, at +1, 0 and −1, (+1/0) lies 0.98 eV inside the conduction band. A carrier in a wide orbital is counted from its band edge there, and moves with it from r²SCAN to HSE06. The energy of so spread an electron depends on the cell. At its one k-point, the perfect crystal's lowest empty level lies 0.14 eV above the conduction-band bottom. At a charge of 0 the search for a trapped electron found one that is bound by 0.56 eV, but its level reached the gap's other edge, where this method can't follow it. The distortion that traps the electron costs 0.94 eV, so that its light would peak at 0.67 eV.", "These numbers aren't settled, and are only for information. With the Fermi level at the valence-band top, the formation energy came out at 1.89 eV or less at a charge of 0. A bound isn't a run's energy, but that of the next charge with a weakly bound carrier added.", "With the Fermi level at the valence-band top, the formation energy is 5.13 eV at a charge of −1. By these runs that charge is never stable, and in a larger cell the defect may not keep it.", "H₂ and O₂ are taken as no richer than at 1000 K and 1 bar, and all else is at 0 K. Steam and hydrogen's other gaseous compounds are counted only as solids at 0 K, so in a crystal that hydrogen reduces easily the true formation energy is higher. With the Fermi level less than 0.24 eV above the valence-band top its energy is below zero, so it would form until it had pushed the Fermi level back. No growth is in equilibrium with so unstable a crystal. Its own atoms' chemical potentials are on average 0.09 eV higher than those that are used, and one element's may be many times that, which would shift the formation energies, but not the levels.", "The remaining notes are on the crystal's structure and ground state.", "In our tests on compounds of Rh, Ir, Pd, Pt or Au with oxygen or a halogen, so narrow a gap in r²SCAN was typically 45 to 65% narrower than HSE06's, which may itself be too wide."]}, "run_times": {"this_property": ["Our DFT code, r²SCAN single point (16 atoms, 48 k-points): 20 s on 4 vCPUs (Intel Xeon).", "Our DFT code, HSE06 single point with band energies (16 atoms, 100 k-points, bands at 1 k-point): 60 s on 16 vCPUs (AMD EPYC).", "Our DFT code, r²SCAN single point with band energies (16 atoms, 5×5×5 k-mesh, bands at 4 k-points): 26 s on 4 vCPUs (Intel Xeon).", "Our DFT code, r²SCAN DFPT Γ-point phonons, permittivity and Born charges with their ground state (16 atoms, 120 k-points, further k-points of its own for the field's response): 77 s on 16 vCPUs (AMD EPYC).", "pydefect, finite-size charge corrections, 21 runs: 1 to 3 s each on 4 vCPUs, summing to 43 s.", "Its runs, timed or not, include those on the perfect crystal, and any on an element, but not those behind its hull of competing phases."]}}